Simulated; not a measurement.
{"formula": "C10H12Se4", "space_group": "P2_1/c", "property": "effective masses", "method": {"name": "r²SCAN+rVV10 without spin–orbit coupling or phonons, as the bare bands' conductivity masses, averaged over each edge's carriers at 300 K", "program": "The DFT code and BoltzTraP2 26.3.1"}, "notes": ["A carrier's mass is the harmonic mean over directions.", "The distance to the next band is the least at one k-point, among the states within 0.1 eV of the edge.", "Coordinates of k are in the reciprocal axes of the conventional cell.", "The remaining notes are on the crystal's structure and ground state.", "In a crystal of molecules, the gap in r²SCAN+rVV10 was typically 35 to 45% narrower than by G₀W₀ in our tests."], "caution": "Some of these results are doubtful; see the notes after them.", "structure": {"cell": {"a": 4.466, "b": 13.394, "c": 10.242, "beta": 94.68}, "sites": [["C", "4e", 0.0108, 0.0415, 0.2609], ["C", "4e", 0.0368, 0.1792, 0.423], ["C", "4e", 0.2188, 0.1032, 0.3535], ["C", "4e", 0.4012, 0.6286, 0.7729], ["C", "4e", 0.464, 0.1844, 0.6481], ["H", "4e", 0.1174, 0.6455, 0.0124], ["H", "4e", 0.0887, 0.7286, 0.1464], ["H", "4e", 0.1405, 0.4936, 0.1888], ["H", "4e", 0.1208, 0.5884, 0.3097], ["H", "4e", 0.3427, 0.0545, 0.4249], ["H", "4e", 0.384, 0.1418, 0.2988], ["Se", "4e", 0.2338, 0.546, 0.6473], ["Se", "4e", 0.291, 0.2268, 0.0313]], "relaxed_in": "r²SCAN+rVV10", "starting_structure": "a measured one from the Crystallography Open Database"}, "values": {"electron_mass_mₑ": 2.2, "electron_masses_by_direction_mₑ": {"along b": 1.2, "at 4° from the normal to the ab plane": 2.5, "at 4° from a": 8.2}, "electron_density_of_states_mass_mₑ": 4.1, "effective_density_of_conduction_states_at_300_K_per_cm3": 2.1e+20, "conduction_bottom_at": "near k = (0.23, 0, −0.01)", "distance_to_the_next_conduction_band_eV": 0.0, "hole_mass_mₑ": 4.5, "hole_masses_by_direction_mₑ": {"along b": 2.9, "at 7° from the normal to the ab plane": 3.9, "at 7° from a": 15}, "hole_density_of_states_mass_mₑ": 6.6, "effective_density_of_valence_states_at_300_K_per_cm3": 4.3e+20, "valence_top_at": "near k = (0.23, 0, −0.01)", "distance_to_the_next_valence_band_eV": 0.0}, "ground_state": {"method": "r²SCAN+rVV10", "program": "dft", "energy_above_hull_meV_per_atom": 331, "magnetic_order": "none"}, "notes_on_the_results": {"on_the_method": {"known_error": "We have no test on crystals of molecules or on bands as narrow as its holes', whose masses depend strongly on the functional, and whose real carriers often hop as small polarons."}}, "run_times": {"this_property": ["r²SCAN+rVV10 single point with band energies, 7 runs (52 atoms, 20 k-points): from 9 s (bands at 33 k-points) to 2.4 min (bands at 320 k-points) on 16 vCPUs, summing to 7.1 min.", "BoltzTraP2, band interpolation and Boltzmann transport (52 atoms, 9 bands, 553 irreducible k-points): 13 s on 4 vCPUs (Intel Xeon).", "Together these used 1.9 vCPU-hours."]}}